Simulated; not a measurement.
{"material": "amorphous Dy₁O₀.₉₁N₀.₃₉ on GaN", "family": "amorphous insulators on GaN and silicon carbide", "design": {"channel": "GaN", "host": "Dy", "guest": null, "share": 0.3, "nitrogen": 0.3}, "what": "one cell of amorphous Dy₁O₀.₉₁N₀.₃₉", "formula": "Dy43N17O39", "method": "Quenched from the melt with the learned potential PET-MAD, which also gave the vibrations, and relaxed with its cell in r²SCAN (our DFT code). The gap with vibrations is from one snapshot, so its difference from the gap at rest is noisy. A gap is at Γ. It passes over one filled level for every 20 anions, and up to as many empty ones that are spread over fewer than ten atoms. The optical permittivity is from r²SCAN in VASP.", "check_against_measurements": {"summary": "Barriers for holes were compared with 18 photoemission values from three groups, mostly of simple oxides on GaN. A change of insulator within one group's values was 0.63 eV off, against 1.03 eV for predicting no change, but among the metal oxides alone it was hardly better than predicting no change. Barriers for electrons failed the same check (1.6 eV off, no better than no change), and oxynitrides, the interface's own dipole and the other properties are unchecked.", "properties": {"barrier for holes": {"bar": "missed, with an error in a change of 0.63 eV, where 0.5 was allowed and predicting no change gives 1.03", "least_change_taken_as_resolved": "0.65 eV"}}, "failed": {"barrier for electrons": "an error in a change of 1.63 eV, against a bar of 0.50 and 1.60 for predicting no change"}}, "known_limit": "Against 12 measured cases on GaN and SiC, ten of this method's conduction edges were within about 0.8 eV, as often high as low. MgO's was about 3 eV too low, and that of an oxide of Al and Ti 1.5 eV too high. So a change in the barrier for electrons between insulators was no better than predicting none. Where our DFT code holds a lanthanide's 4f shell in the core, it uses pslibrary's PAW files with an added f projector. That projector was set by agreement with VASP, so a repeat in VASP isn't wholly independent.", "caveats": ["The learned potential treated Dy as Y. DFT has Dy with its 4f shell in the core, so the edges leave out any 4f levels.", "By our own rule, a cell is partly crystallised if its cations' strongest Bragg peak is over half a perfect crystal's. Glassy ones have 0.15 to 0.4 of it, and some lie between.", "The hybrid's gaps of these glasses can miss those of real films by about 2 eV either way. Silica's is 9.9 eV against a measured 8.9 (Afanas'ev and Stesmans, 2000), and MgO's barriers on GaN are 2.3 eV for holes and 0.1 for electrons, against a measured 1.2 and 2.8 (Supardan and colleagues, 2019)."], "quench_ps": 13.8, "partly_crystallised": false, "density_g_cm3": 7.964, "optical_permittivity_zz": 4.467, "gap_ev": {"r2scan": 2.235, "hse06": 2.951, "dielectric_dependent_pbe0": 3.482, "dielectric_dependent_pbe0_with_vibrations": 3.16}, "cations": {"Dy": {"anions_around": 5.512, "median_bond_angstrom": 2.296}}, "largest_force_left_ev_angstrom": 0.039, "structure_from_learned_potential": {"lattice_angstrom": [[11.802, 0.0, 0.0], [0.0, 11.802, 0.0], [0.0, 0.0, 11.802]], "sites_fractional": [["O", 0.6343, 0.9244, 0.3241], ["Dy", 0.5647, 0.5311, 0.1261], ["Dy", 0.8273, 0.6756, 0.5095], ["Dy", 0.7763, 0.7151, 0.9865], ["O", 0.528, 0.4072, 0.8434], ["O", 0.645, 0.5401, 0.2974], ["Dy", 0.1353, 0.0167, 0.793], ["Dy", 0.3006, 0.4368, 0.5999], ["Dy", 0.8701, 0.4303, 0.6261], ["Dy", 0.3686, 0.9936, 0.9884], ["O", 0.5153, 0.0672, 0.1154], ["N", 0.9968, 0.5476, 0.227], ["Dy", 0.2617, 0.7851, 0.3801], ["Dy", 0.1968, 0.2358, 0.3363], ["O", 0.483, 0.0473, 0.4927], ["O", 0.0291, 0.2648, 0.4219], ["O", 0.4396, 0.6157, 0.7518], ["O", 0.3138, 0.0417, 0.7874], ["Dy", 0.0812, 0.2339, 0.6002], ["N", 0.1368, 0.954, 0.9842], ["Dy", 0.4543, 0.2282, 0.4749], ["Dy", 0.7986, 0.932, 0.2391], ["O", 0.2576, 0.2638, 0.5218], ["O", 0.8478, 0.0501, 0.3895], ["N", 0.8027, 0.317, 0.1919], ["Dy", 0.8338, 0.2498, 0.3586], ["O", 0.0995, 0.8866, 0.3765], ["Dy", 0.6727, 0.0587, 0.4803], ["O", 0.5121, 0.8429, 0.6797], ["Dy", 0.0738, 0.3795, 0.8236], ["N", 0.6801, 0.0731, 0.6726], ["O", 0.8298, 0.9331, 0.8408], ["Dy", 0.0361, 0.4669, 0.3976], ["O", 0.4898, 0.644, 0.9984], ["Dy", 0.9356, 0.9489, 0.9988], ["N", 0.0493, 0.3493, 0.006], ["N", 0.5301, 0.9625, 0.8809], ["Dy", 0.658, 0.0304, 0.9972], ["O", 0.1067, 0.4436, 0.5997], ["Dy", 0.3441, 0.5303, 0.3405], ["N", 0.6883, 0.4107, 0.6515], ["Dy", 0.4346, 0.2361, 0.1319], ["Dy", 0.9646, 0.9539, 0.4963], ["O", 0.7332, 0.1924, 0.9006], ["Dy", 0.1516, 0.7659, 0.9259], ["N", 0.8478, 0.4475, 0.4316], ["Dy", 0.8153, 0.4966, 0.2264], ["O", 0.1122, 0.7975, 0.7442], ["O", 0.1552, 0.2102, 0.7904], ["Dy", 0.4928, 0.7769, 0.8593], ["O", 0.0219, 0.6554, 0.4535], ["N", 0.6474, 0.2383, 0.431], ["Dy", 0.6974, 0.8881, 0.7126], ["N", 0.4386, 0.8099, 0.4184], ["O", 0.3326, 0.8105, 0.9439], ["N", 0.3178, 0.8937, 0.2015], ["O", 0.4239, 0.4189, 0.0923], ["N", 0.8469, 0.8473, 0.5942], ["N", 0.3214, 0.1857, 0.9974], ["Dy", 0.4737, 0.0242, 0.6906], ["N", 0.9414, 0.2876, 0.7188], ["N", 0.2786, 0.6108, 0.5098], ["O", 0.737, 0.5625, 0.067], ["O", 0.2035, 0.411, 0.2876], ["O", 0.4402, 0.4218, 0.4646], ["Dy", 0.6246, 0.2711, 0.7532], ["Dy", 0.6217, 0.558, 0.735], ["Dy", 0.9256, 0.7763, 0.7571], ["Dy", 0.8614, 0.2451, 0.0352], ["N", 0.6271, 0.6407, 0.5334], ["Dy", 0.8581, 0.1192, 0.7655], ["Dy", 0.1056, 0.6353, 0.6111], ["O", 0.6876, 0.7181, 0.8241], ["Dy", 0.6409, 0.4424, 0.4616], ["O", 0.2201, 0.6587, 0.2505], ["Dy", 0.0017, 0.7238, 0.2805], ["O", 0.1264, 0.1382, 0.1975], ["Dy", 0.141, 0.9582, 0.1918], ["Dy", 0.3338, 0.2354, 0.8167], ["O", 0.8288, 0.0695, 0.1017], ["Dy", 0.4579, 0.9822, 0.3044], ["N", 0.9233, 0.6084, 0.677], ["O", 0.4598, 0.6397, 0.2369], ["O", 0.0239, 0.0557, 0.6404], ["O", 0.4587, 0.2197, 0.6771], ["O", 0.2234, 0.604, 0.0022], ["O", 0.2677, 0.4166, 0.7891], ["Dy", 0.3867, 0.5078, 0.9081], ["O", 0.376, 0.1798, 0.3031], ["O", 0.9794, 0.1106, 0.9115], ["O", 0.7309, 0.8657, 0.073], ["Dy", 0.449, 0.7064, 0.5752], ["Dy", 0.1327, 0.1778, 0.0158], ["Dy", 0.345, 0.7213, 0.1167], ["O", 0.9724, 0.8743, 0.1721], ["Dy", 0.5993, 0.7284, 0.3505], ["O", 0.8184, 0.7517, 0.3299], ["O", 0.9571, 0.7544, 0.9449], ["Dy", 0.1304, 0.4843, 0.1204]]}, "structure_after_r2scan": {"lattice_angstrom": [[11.783, -0.126, 0.094], [-0.126, 11.881, -0.059], [0.094, -0.059, 11.693]], "sites_fractional": [["O", 0.633, 0.9239, 0.3242], ["Dy", 0.5666, 0.524, 0.1191], ["Dy", 0.827, 0.6795, 0.5017], ["Dy", 0.7789, 0.7171, 0.9917], ["O", 0.4875, 0.3667, 0.8826], ["O", 0.6416, 0.5347, 0.2949], ["Dy", 0.1333, 0.0295, 0.7959], ["Dy", 0.2928, 0.4416, 0.5891], ["Dy", 0.8659, 0.4269, 0.6252], ["Dy", 0.3644, 0.9911, 0.9899], ["O", 0.5163, 0.062, 0.1213], ["N", 0.9965, 0.5515, 0.2235], ["Dy", 0.2573, 0.7639, 0.3787], ["Dy", 0.1921, 0.2355, 0.3373], ["O", 0.4807, 0.0454, 0.4965], ["O", 0.024, 0.2653, 0.4246], ["O", 0.4655, 0.6119, 0.7459], ["O", 0.3143, 0.0468, 0.7947], ["Dy", 0.0785, 0.2389, 0.6016], ["N", 0.1393, 0.955, 0.983], ["Dy", 0.4481, 0.2245, 0.4803], ["Dy", 0.7992, 0.9371, 0.2394], ["O", 0.2534, 0.2655, 0.5212], ["O", 0.8461, 0.052, 0.392], ["N", 0.8022, 0.3174, 0.1908], ["Dy", 0.8318, 0.2515, 0.3574], ["O", 0.1019, 0.8797, 0.3747], ["Dy", 0.6687, 0.0635, 0.4796], ["O", 0.5161, 0.8438, 0.679], ["Dy", 0.0772, 0.378, 0.8297], ["N", 0.6824, 0.0798, 0.6738], ["O", 0.8359, 0.941, 0.835], ["Dy", 0.034, 0.4677, 0.3939], ["O", 0.4933, 0.6367, 0.991], ["Dy", 0.9366, 0.9513, 0.9975], ["N", 0.0526, 0.3478, 0.0121], ["N", 0.5316, 0.9658, 0.882], ["Dy", 0.6576, 0.032, 0.0027], ["O", 0.0967, 0.448, 0.5928], ["Dy", 0.3626, 0.5119, 0.3155], ["N", 0.6816, 0.415, 0.6604], ["Dy", 0.4385, 0.2276, 0.144], ["Dy", 0.967, 0.9597, 0.4937], ["O", 0.7322, 0.1942, 0.9058], ["Dy", 0.1525, 0.7682, 0.9217], ["N", 0.8439, 0.4428, 0.4281], ["Dy", 0.8145, 0.4949, 0.2235], ["O", 0.1062, 0.7842, 0.742], ["O", 0.159, 0.2161, 0.7945], ["Dy", 0.5039, 0.7807, 0.8593], ["O", 0.0202, 0.6548, 0.4496], ["N", 0.6427, 0.2395, 0.4308], ["Dy", 0.703, 0.8985, 0.7079], ["N", 0.4352, 0.8014, 0.4103], ["O", 0.3365, 0.8062, 0.9337], ["N", 0.3187, 0.8886, 0.1892], ["O", 0.4256, 0.4123, 0.1697], ["N", 0.8505, 0.8486, 0.5885], ["N", 0.3195, 0.183, 0.0109], ["Dy", 0.4739, 0.0252, 0.6979], ["N", 0.9413, 0.2929, 0.7261], ["N", 0.2733, 0.6192, 0.5186], ["O", 0.7408, 0.5607, 0.0643], ["O", 0.1969, 0.4081, 0.2893], ["O", 0.4394, 0.4208, 0.4632], ["Dy", 0.6188, 0.2758, 0.7647], ["Dy", 0.6522, 0.5881, 0.7086], ["Dy", 0.9187, 0.7756, 0.7563], ["Dy", 0.8651, 0.2449, 0.0356], ["N", 0.6307, 0.6461, 0.527], ["Dy", 0.8558, 0.1261, 0.7689], ["Dy", 0.1003, 0.6357, 0.6096], ["O", 0.7016, 0.7343, 0.8258], ["Dy", 0.6387, 0.4371, 0.4586], ["O", 0.2379, 0.6388, 0.2419], ["Dy", 0.9945, 0.7271, 0.278], ["O", 0.1186, 0.1322, 0.2037], ["Dy", 0.1436, 0.9554, 0.1931], ["Dy", 0.3407, 0.2431, 0.8278], ["O", 0.8323, 0.0715, 0.1034], ["Dy", 0.4543, 0.9737, 0.3074], ["N", 0.895, 0.6092, 0.6724], ["O", 0.474, 0.6456, 0.2229], ["O", 0.0249, 0.0611, 0.6392], ["O", 0.4607, 0.2171, 0.6811], ["O", 0.2254, 0.6011, 0.9913], ["O", 0.2655, 0.4216, 0.7773], ["Dy", 0.3861, 0.5185, 0.8846], ["O", 0.3695, 0.1686, 0.3097], ["O", 0.9841, 0.1121, 0.912], ["O", 0.73, 0.8694, 0.0722], ["Dy", 0.4494, 0.7083, 0.5718], ["Dy", 0.1326, 0.1791, 0.0253], ["Dy", 0.3508, 0.7174, 0.1088], ["O", 0.9714, 0.8772, 0.1715], ["Dy", 0.6007, 0.7279, 0.3409], ["O", 0.8153, 0.7519, 0.321], ["O", 0.956, 0.7587, 0.9445], ["Dy", 0.1354, 0.4876, 0.123]]}, "run_times": ["r²SCAN and HSE06 on the channel's crystal in our DFT code (4 atoms): 11 s on 16 vCPUs (Intel Xeon).", "melt, quench and vibrations of the glass with PET-MAD, 6 runs (99 atoms): 1,450 to 2,124 s each on 4 vCPUs (AMD EPYC).", "r²SCAN relaxation of the glass in our DFT code, 6 runs (99 atoms): 302 to 860 s each on 16 vCPUs (Intel Xeon).", "levels of the glass in our DFT code, once with HSE06 and twice with dielectric-dependent PBE0, 6 runs (99 atoms): 347 to 723 s each on 16 vCPUs (Intel Xeon).", "melt and quench of the insulator on the channel with PET-MAD, 10 runs (282 atoms): 694 to 2,727 s each on 16 vCPUs (AMD EPYC, Intel Xeon).", "r²SCAN relaxation of the stack in our DFT code, 10 runs (372 atoms): 492 to 1,086 s each on 16 vCPUs (Intel Xeon)."]}